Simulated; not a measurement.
{"formula": "Sr3Co4Ga4", "space_group": "I-43m", "property": "magnetic ground state among collinear orders", "method": {"name": "r²SCAN", "program": "dft", "known_error": "On metals of V to Ni other than oxides and halides in our tests, it told rightly whether a magnet has a net moment or is an antiferromagnet in 82 of 96, made strong magnets' net moments 14% too large on average, and gave moments to 13 of 22 that have no magnetic order. Its competing phases and elements may have used any of our builds. Put on one zero, their energies agreed within 0.13 meV per atom in nine of ten, but about one magnetic run in fifty ended in another state."}, "notes": ["The moments are spins alone, and a site's is that within a sphere whose radius is about 0.4 of its atom's shortest bond.", "r²SCAN puts the magnetic metals Cr, Fe and Co too low in energy beside many of their compounds, so one that has been made can seem unstable, most of all where that element is among its competing phases.", "Plain r²SCAN's moments in the antiferromagnetic metals that we tested were about right where the measured ones are large, but 1 to 2 μB too high where those are about 2 μB or less. Plain r²SCAN also gives moments, small or large, to many metals that have no magnetic order."], "caution": "Some of these results are doubtful; see the notes after them.", "values": {"magnetic_order": "antiferromagnetic", "kind_of_order_is_decided_in_this_method": true, "net_moment_μB_per_formula_unit": 0.0, "site_moments_μB": {"Co": [1.49, -1.49]}, "list_of_orders": [{"order": "spins opposed in none of the Co–Co pairs at 2.40 Å and all at 4.78 Å", "energy_meV_per_magnetic_atom": -38}, {"order": "the ground state's order (spins opposed in 2/3 of the Co–Co pairs at 2.40 Å and 2/3 at 4.78 Å)", "energy_meV_per_magnetic_atom": -27}, {"order": "spins opposed in none of the Co–Co pairs at 2.40 Å and half at 4.78 Å", "energy_meV_per_magnetic_atom": -26}, {"order": "spins opposed in half of the Co–Co pairs at 2.40 Å and half at 4.78 Å", "energy_meV_per_magnetic_atom": -11.6}, {"order": "parallel spins", "energy_meV_per_magnetic_atom": 0}]}, "structure": {"cell": {"a": 7.592}, "sites": [["Sr", "6b", 0, 0.5, 0.5], ["Co", "8c", 0.1149, 0.1149, 0.1149], ["Ga", "8c", 0.3007, 0.3007, 0.3007]], "relaxed_in": "r²SCAN", "starting_structure": "a calculated one from the Alexandria database"}, "ground_state": {"method": "r²SCAN", "program": "dft", "energy_above_hull_meV_per_atom": 137}, "notes_on_the_results": {"notes": ["By their coarse meshes of k-points, the list's energies can be several meV off.", "Spins are opposed in 2/3 of the Co–Co pairs at 2.47 Å. The spins form alternating (100) layers, 1.7 to 2.1 Å apart.", "This is the lowest state found from eight collinear starts. The list's distances and energies, per Co, are from rougher runs with fewer k-points, on the structure relaxed from parallel spins. With the two compared states relaxed and with the full k-points, this state lies 74 meV per Co below parallel spins. The order that is lowest in the list ends 16.9 meV per Co above this one. The list leaves out further states, from +14.2 up.", "In its magnetic order, a distortion strains the crystal by up to 1.7% and shifts atoms by up to 0.08 Å, which is averaged out in the structure that is given."]}}